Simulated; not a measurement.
{"formula": "TiFe", "space_group": "Pm-3m", "property": "surface energy and work function", "of": {"face": "(1 1 1)", "termination": "half a plane of Fe, with Ti at 0.85 Å beneath it as cut"}, "method": {"name": "r²SCAN on a slab", "program": "dft", "known_error": "In our r²SCAN tests, work functions were 0.2 eV too low on average and up to 0.7 (37 faces of 16 crystals), and five elements' mean surface energies within 21% of measurement; compounds' are untested."}, "notes": ["The slab has no spin, so any moment that Fe would take up at the face is left out.", "The surface stress is rough: in our test on one face of a metal, it went from 0.8 to 1.9 N/m with the mesh and the thickness.", "The cut leaves half of one plane on each side, and a face that ends in a whole plane can have very different values.", "The cut breaks 40.1 Ti–Fe (2.54 Å), 20.1 Fe–Fe (2.94 Å) and 20.1 Ti–Ti (2.94 Å) bonds per nm², for the two new faces together.", "The slab is bare and stoichiometric. A learned potential (PET-OMat) chose its cut and starting positions, from which r²SCAN relaxed it. A reconstruction may have been missed, and no other thickness was tried."], "structure": {"cell": {"a": 2.938}, "sites": [["Ti", "1a", 0, 0, 0], ["Fe", "1b", 0.5, 0.5, 0.5]], "relaxed_in": "r²SCAN", "starting_structure": "a measured one from the Crystallography Open Database", "slab": {"atoms": 36, "thickness_A": 15.3, "surface_cell": {"a": 4.15, "b": 7.2, "gamma": 90.0}}}, "values": {"surface_energy_J_per_m2": 3.25, "work_function_eV": 3.71, "tensile_surface_stress_averaged_over_directions_N_per_m": 3.0, "outer_atoms_move_out_from_slab_middle_A": {"Fe": -0.39}}, "ground_state": {"method": "r²SCAN", "program": "dft", "energy_above_hull_meV_per_atom": 0, "magnetic_order": "none"}, "notes_on_the_results": {"notes": ["Another cut of this face gives 3.32 J/m², as the mean of its two sides."]}, "run_times": {"this_property": ["The learned potential PET-OMat, first guess at the structure, which DFT may not use (2 atoms): 14 s on 4 vCPUs (AMD EPYC).", "The learned potential PET-OMat, screening and relaxations of candidate slabs, 3 runs (at most 112 atoms): from 22 s (1 face) to 42 s (7 faces) on 16 vCPUs (AMD EPYC), summing to 87 s.", "r²SCAN relaxation in a fixed cell, 5 runs (cell with vacuum): from 10 s (10 atoms, 169 k-points, 5 steps) to 52 s (36 atoms, 54 k-points, 6 steps) on 16 vCPUs (AMD EPYC), summing to 2.1 min.", "r²SCAN single point, 4 runs (cell with vacuum): from 18 s (16 atoms, 247 k-points) to 57 s (36 atoms, 104 k-points) on 16 vCPUs (AMD EPYC), summing to 2.0 min.", "r²SCAN single point, 6 runs: from 10 s (2 atoms, 8,303 k-points) to 33 s (4 atoms, 4,056 k-points) on 4 vCPUs (AMD EPYC), summing to 2.2 min.", "Together these used 1.7 vCPU-hours.", "These runs were for 5 cuts of its faces together."]}}